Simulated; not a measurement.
{"formula": "MgAgAu4", "space_group": "C2/m", "property": "surface energy and work function", "of": {"face": "(1 1 0)", "terminations": ["half a plane of Au, with Ag at 0.69 Å beneath it as cut", "half a plane of Au, with Au at 0.71 Å and Mg at 1.39 Å beneath it as cut"]}, "method": {"name": "r²SCAN on a slab", "program": "dft", "known_error": "In our r²SCAN tests, work functions were 0.2 eV too low on average and up to 0.7 (37 faces of 16 crystals), and five elements' mean surface energies within 21% of measurement; compounds' are untested."}, "notes": ["The surface stress is rough: in our test on one face of a metal, it went from 0.8 to 1.9 N/m with the mesh and the thickness.", "The cut leaves half of one plane on each side, and a face that ends in a whole plane can have very different values.", "The cut breaks 22.0 Au–Au (2.91 to 2.93 Å), 16.0 Ag–Au (2.89 to 2.96 Å), 10.0 Mg–Au (2.90 to 2.94 Å) and 4.0 Mg–Ag (2.91 Å) bonds per nm², for the two new faces together.", "The slab's two sides differ, so its energy and stress are their means, and any pair of numbers is in the order of the terminations.", "The slab is bare and stoichiometric. A learned potential (PET-OMat) chose its cut and starting positions, from which r²SCAN relaxed it, with its middle held. A reconstruction may have been missed, and no other thickness was tried.", "The values leave out spin–orbit coupling."], "values": {"mean_surface_energy_J_per_m2": 1.05, "work_function_eV": [4.48, 4.56], "mean_tensile_surface_stress_averaged_over_directions_N_per_m": 1.2, "outer_atoms_move_out_from_slab_middle_A": [{"Au": -0.33}, {"Au": -0.25}]}, "structure": {"cell": {"a": 5.008, "b": 8.787, "c": 5.016, "beta": 108.99}, "sites": [["Mg", "2a", 0, 0, 0], ["Ag", "2d", 0, 0.5, 0.5], ["Au", "4g", 0, 0.3342, 0], ["Au", "4h", 0, 0.1631, 0.5]], "relaxed_in": "r²SCAN", "starting_structure": "a calculated one from the Alexandria database", "slab": {"atoms": 48, "thickness_A": 16.7, "surface_cell": {"a": 6.52, "b": 7.68, "gamma": 90.5}}}, "ground_state": {"method": "r²SCAN", "program": "dft", "energy_above_hull_meV_per_atom": 35, "magnetic_order": "none"}, "notes_on_the_results": {"notes": ["Another cut of this face gives 1.04 J/m², as the mean of its two sides.", "Another cut of this face gives 1.07 J/m²."]}, "run_times": {"this_property": ["The learned potential PET-OMat, first guess at the structure, which DFT may not use (6 atoms): 12 s on 4 vCPUs (AMD EPYC).", "The learned potential PET-OMat, screening and relaxations of candidate slabs, 4 runs (at most 112 atoms): from 35 s (1 face) to 2.5 min (14 faces) on 16 vCPUs (AMD EPYC), summing to 4.5 min.", "r²SCAN relaxation in a fixed cell, 5 runs (cell with vacuum): from 21 s (18 atoms, 64 k-points, 3 steps) to 4.7 min (48 atoms, 30 k-points, 4 steps) on 16 vCPUs, summing to 8.1 min.", "r²SCAN single point, 10 runs: from 9 s (6 atoms, 1,694 k-points) to 3.1 min (48 atoms, 72 k-points, cell with vacuum) on 16 vCPUs, summing to 10 min.", "Together these used 6.1 vCPU-hours.", "These runs were for 5 cuts of its faces together."]}}